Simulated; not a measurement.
{"formula": "MgCdS2", "space_group": "P4/mmm", "property": "spin–orbit splittings at the band edges", "method": {"name": "r²SCAN with spin–orbit coupling", "program": "dft", "known_error": "In our tests on 11 semiconductors with no atom heavier than tellurium, r²SCAN's split-off energies were typically 5% under the measured ones (in Carrier and Wei, arXiv:cond-mat/0403409), while its gaps are usually too narrow, and its spin splittings have had only one test against measurement (Sakano et al., arXiv:1205.3005)."}, "notes": ["The bands, and so the gap, were made self-consistent with spin–orbit coupling, with no atom moved.", "The crystal has an inversion, which with time reversal keeps every level twofold, so no band's spins are split."], "caution": "The crystal's structure or ground state is in some doubt; see the notes after the results.", "values": {"r²SCAN_gap_without_the_coupling_eV": 0.73, "r²SCAN_gap_with_the_coupling_eV": 0.73, "valence_top_at": "R", "conduction_bottom_at": "M", "valence_spin_splitting_meV": 0, "valence_spin_splitting_coefficient_α_eV_Å": 0, "conduction_spin_splitting_meV": 0, "conduction_spin_splitting_coefficient_α_eV_Å": 0}, "structure": {"cell": {"a": 3.782, "c": 5.355}, "sites": [["Mg", "1a", 0, 0, 0], ["Cd", "1d", 0.5, 0.5, 0.5], ["S", "1b", 0, 0, 0.5], ["S", "1c", 0.5, 0.5, 0]], "relaxed_in": "r²SCAN", "starting_structure": "a calculated one from the Materials Project"}, "ground_state": {"method": "r²SCAN", "program": "dft", "energy_above_hull_meV_per_atom": 69, "magnetic_order": "none"}, "notes_on_the_results": {"notes": ["Without the coupling, neither edge is a threefold level that lies clear of the other bands, so no split-off energy is given.", "The remaining notes are on the crystal's structure and ground state.", "Another structure of this formula, one built by analogy in space group P-4m2, lies 51 meV per atom below the crystal.", "At its size, the gap in r²SCAN is typically 20 to 40% too narrow, by our tests, and can be under half the real one."]}, "run_times": {"this_property": ["r²SCAN+SOC single point with band energies (4 atoms, 108 k-points, with a search for the band edges over many further k-points): 14 s on 4 vCPUs (Intel Xeon)."]}}